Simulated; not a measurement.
{"molecule": "PdF(acac)", "what": "How (acetylacetonato)fluoropalladium ionises, takes up an electron and breaks into ions, in the gas", "formula": "C5H7FO2Pd", "ligands": {"acac": "acetylacetonato"}, "about": "Each species is calculated as one molecule in vacuum, in its lowest form found. Molecules are chosen to fill series, and some have never been made.", "series": ["The ions of MF(acac), in the gas", "The ions of Pd(acac)X, in the gas", "The ions of PdFX, in the gas", "The ions of PdF₂₋ₙ(acac)ₙ, in the gas", "Ions by the loss of F from MF(acac), in the gas", "Ions by the loss of X from Pd(acac)X, in the gas", "Ions by the loss of F from PdFX, in the gas", "Ions by the loss of acac from MF(acac), in the gas", "Ions by the loss of acac from Pd(acac)X, in the gas", "Ions by the loss of X from PdFX, in the gas"], "method": {"program": "PySCF 2.15.1, with density fitting. Our own code converges most of its orbitals, by direct minimisation, moves the atoms, and does some of its sums in a faster order.", "structures": "Relaxed in ωB97X-D3(BJ) and def2-TZVP (def2-SVP on C and H past 12 atoms), with core potentials beyond Kr, and with diffuse s and p functions for an anion. Differences of its forces gave the harmonic vibrations. Hirshfeld's charges and spins rest on spherical, spin-restricted Hartree–Fock atoms in their ground configurations, with fractional fillings.", "search": "A neutral's shapes, conformers and spins were searched with the learned potential OrbMol-v2, and then with DFT. Each ion was relaxed in its likely spins, first in def2-SVP, from the neutral's structure, from forms that the potential proposed and, with up to 8 atoms, from stretched and bent ones. It's the lowest form that any start reached, even if its bonds changed. Other isomers weren't searched for, and may lie lower.", "energies": "Differences of single points on those structures, with all electrons and scalar relativity (X2C), in x2c-TZVPPall with diffuse s, p and d functions (on H, x2c-TZVPall with a diffuse s). Each electronic state is the lowest found in ωB97X-D3(BJ), and the other methods start from it. Open shells are unrestricted, and so is a singlet where that was found to lower it. The main method is ωB97M-V, whose VV10 term is added after convergence, and B2GP-PLYP is a double hybrid. Each species has the spin that is lowest in ωB97M-V, unless all three other functionals put another lower. PBE0, and r²SCAN more so, tend to spread a hole or an extra electron too widely, which makes such ions too stable. An anion counts only if it holds its electron, in ωB97M-V and at its own structure, since the energy of one that doesn't depends on the basis.", "shared_terms": "Every method's value includes the same spin–orbit shift, from two-component X2C with Boettger's screening, in a split-valence basis, with 30% exact and 70% non-collinear Slater exchange, whose spin part is scaled where a transition metal's spin would otherwise change. In tests that scaling itself lowered a state by up to 0.14 eV (2% of an ionisation energy), and which states had it isn't recorded. The shift can also miss much of a degenerate level's lowering, which matters most in small radicals of heavy metals. Adiabatic values and thresholds are for 0 K, with the same unscaled zero-point energies. Vertical ones have none. An affinity is positive where the anion lies below the neutral.", "neutrals_whose_search_was_refined_in_PBE0-D3(BJ)_in_dft": ["PdF(acac)", "Pd(acac)", "PdF", "acac"]}, "checks_against_measurements": ["On 24 measured vertical ionisation energies of transition metals' compounds (d⁰ and d¹⁰ halides and oxides, metallocenes and two carbonyls), ωB97M-V is off by a mean of 0.22 eV (2.3%), which passes the limit of 5% that was set beforehand, as do its trends. It had no case like this one, so this counts as unchecked.", "On 23 measured adiabatic ionisation energies of transition metals' compounds (small oxides, carbonyls, Cp compounds and three monofluorides), ωB97M-V is off by a mean of 0.22 eV (2.9%), which passes the limit of 5% that was set beforehand, as do its trends. It had no case like this one, so this counts as unchecked.", "On 36 measured adiabatic electron affinities of transition metals' compounds (mostly oxides and carbonyls, with only two halides), ωB97M-V is off by a mean of 0.20 eV (9.8%), which passes the limit of 12% that was set beforehand, as do its trends. It had no case like this one, so this counts as unchecked.", "On 14 measured vertical detachment energies (two thirds of them of metal halides' closed-shell anions), ωB97M-V is off by a mean of 0.13 eV (2.7%), but that is too few to judge. It gave no value for 1 more. Its mean signed error is -2.0%, and its largest is 0.22 eV. Its differences between related molecules are 17% off, and 5 of the 5 that are clearly not zero have the right sign. The other methods' mean errors are PBE0-D3(BJ) 11.1% on 14, r²SCAN-D4 15.0% on 14, B2GP-PLYP-D3(BJ) 5.4% on 14, CCSD(T) 1.2% on 14.", "On 16 measured thresholds of dissociative ionisation (of halomethanes, three hydrides and three carbonyls), ωB97M-V is off by a mean of 0.25 eV (2.1%), which passes the limit of 3% that was set beforehand, as do its trends. It had no case like this one, so this counts as unchecked.", "Vertical affinities and the other thresholds have no check of their own."], "check_of_the_search": "120 of these molecules, of up to 25 atoms, were drawn at random and calculated again from other starts, with twice the search. Of 63 main-group ones, 59 kept their ionisation energies and adiabatic affinity within 0.05 eV (about 0.5% of an ionisation energy), and in 1 a value changed by over 0.2 eV or only one search found the ion. Of 57 with a transition metal, 54 kept their ionisation energies and adiabatic affinity within 0.05 eV (about 0.5% of an ionisation energy), and in none a value changed by over 0.2 eV or only one search found the ion.", "check_in_a_second_code": "Psi4 1.11 repeated ωB97M-V's single points for 56 small molecules drawn at random, from its own first guess and with no search for the electronic state. Of 99 adiabatic ionisation energies and affinities, 88 agree within 0.02 eV (about 0.2% of an ionisation energy, or 1% of an affinity), and 9 differ by over 0.1 eV. In 8 of those Psi4's total energies are the higher, as they would be if it stopped in a higher state. The median difference is 0.3 meV. ", "doubts": ["Some of these results are doubtful; see the notes after them."], "ionisation": {"vertical_ionisation_energy": {"eV": {"ωB97M-V": 9.08, "PBE0-D3(BJ)": 8.85, "r²SCAN-D4": 8.48, "B2GP-PLYP-D3(BJ)": 9.21}, "agreement": "They agree on its sign, and span 0.73 eV (8% of ωB97M-V's).", "of_which_eV": {"spin–orbit": -0.01}}, "adiabatic_ionisation_energy": {"eV": {"ωB97M-V": 8.7, "PBE0-D3(BJ)": 8.66, "r²SCAN-D4": 8.51, "B2GP-PLYP-D3(BJ)": 8.85}, "agreement": "They agree on its sign, and span 0.34 eV (4% of ωB97M-V's).", "of_which_eV": {"zero-point": -0.05, "spin–orbit": -0.01}}, "the_ion's_relaxation_from_the_neutral's_structure_in_ωB97M-V_eV": -0.33, "the_orbital_that_is_emptied_in_ωB97M-V": {"percent_on": {"C 2p": 51, "O 2p": 35, "Pd 4d": 8}, "rms_radius_Å": 1.9, "without_that_electron_it_is_a": "doublet"}}, "attachment": {"vertical_electron_affinity": {"eV": {"ωB97M-V": 1.56, "PBE0-D3(BJ)": 1.57, "r²SCAN-D4": 1.57, "B2GP-PLYP-D3(BJ)": 1.74}, "agreement": "They agree on its sign, and span 0.18 eV (12% of ωB97M-V's).", "of_which_eV": {"spin–orbit": -0.01}}, "adiabatic_electron_affinity": {"eV": {"ωB97M-V": 2.31, "PBE0-D3(BJ)": 2.13, "r²SCAN-D4": 1.98, "B2GP-PLYP-D3(BJ)": 2.29}, "agreement": "They agree on its sign, and span 0.33 eV (14% of ωB97M-V's).", "of_which_eV": {"zero-point": 0.08, "spin–orbit": 0.0}}, "anion's_vertical_detachment_energy": {"eV": {"ωB97M-V": 3.09, "PBE0-D3(BJ)": 2.91, "r²SCAN-D4": 2.7, "B2GP-PLYP-D3(BJ)": 3.29}, "agreement": "They agree on its sign, and span 0.59 eV (19% of ωB97M-V's).", "of_which_eV": {"spin–orbit": -0.04}}, "the_ion's_relaxation_from_the_neutral's_structure_in_ωB97M-V_eV": -0.66, "the_extra_electron's_orbital_in_the_relaxed_anion_in_ωB97M-V": {"percent_on": {"Pd 4d": 61, "O 2p": 13, "F 2p": 11, "Pd 5s": 5, "beyond the free atoms' filled and partly filled shells": 7}, "rms_radius_Å": 1.6, "note": "One of the two states is a broken-symmetry singlet, which can make this orbital too local.", "without_that_electron_it_is_a": "singlet"}}, "breaking": {"a_threshold_is": "The least energy that an electron has to bring, for two parts at rest in their lowest forms. An ion can appear later than that, since no barrier or rate of breaking is calculated, and attachment happens only at the molecule's resonances, which aren't calculated either. A negative threshold means that the step gives out energy. To break a bond into neutrals or an ion pair, an electron usually has to excite the molecule first, which can take several eV more than the energy given. Only the breaks that are listed were calculated, and another, such as one within a ligand or the loss of H2 or HX, may need less.", "breaks": [{"parts": [{"species": "Pd(acac)", "name": "(acetylacetonato)palladium", "spins": {"Pd(acac)": "doublet", "Pd(acac)⁺": "singlet", "Pd(acac)⁻": "singlet"}, "in_ωB97M-V_eV": {"adiabatic ionisation energy": 7.66, "adiabatic electron affinity": 0.83}}, {"species": "F", "name": "fluorine atom", "spins": {"F": "doublet", "F⁺": "triplet", "F⁻": "singlet"}, "in_ωB97M-V_eV": {"adiabatic ionisation energy": 17.43, "adiabatic electron affinity": 3.34}}], "thresholds": [{"bond dissociation energy at 0 K": "PdF(acac) → Pd(acac) + F", "eV": {"ωB97M-V": 3.42, "PBE0-D3(BJ)": 3.46, "r²SCAN-D4": 3.83, "B2GP-PLYP-D3(BJ)": 3.43}, "agreement": "They agree on its sign, and span 0.41 eV (12% of ωB97M-V's).", "of_which_eV": {"zero-point": -0.09, "spin–orbit": 0.01}}, {"dissociative ionisation": "e⁻ + PdF(acac) → Pd(acac)⁺ + F + 2 e⁻", "eV": {"ωB97M-V": 11.08, "PBE0-D3(BJ)": 10.93, "r²SCAN-D4": 11.06, "B2GP-PLYP-D3(BJ)": 10.95}, "agreement": "They agree on its sign, and span 0.15 eV (1% of ωB97M-V's).", "of_which_eV": {"zero-point": -0.07, "spin–orbit": 0.0}, "dissociation_energy_of_PdF(acac)⁺_into_these_in_ωB97M-V_eV": 2.38}, {"dissociative ionisation": "e⁻ + PdF(acac) → Pd(acac) + F⁺ + 2 e⁻", "eV": {"ωB97M-V": 20.85, "PBE0-D3(BJ)": 20.89, "r²SCAN-D4": 21.35, "B2GP-PLYP-D3(BJ)": 20.8}, "agreement": "They agree on its sign, and span 0.55 eV (3% of ωB97M-V's).", "of_which_eV": {"zero-point": -0.09, "spin–orbit": 0.01}, "dissociation_energy_of_PdF(acac)⁺_into_these_in_ωB97M-V_eV": 12.15}, {"dissociative attachment": "e⁻ + PdF(acac) → Pd(acac)⁻ + F", "eV": {"ωB97M-V": 2.6, "PBE0-D3(BJ)": 2.77, "r²SCAN-D4": 3.22, "B2GP-PLYP-D3(BJ)": 2.5}, "agreement": "They agree on its sign, and span 0.72 eV (28% of ωB97M-V's).", "of_which_eV": {"zero-point": -0.15, "spin–orbit": 0.03}, "dissociation_energy_of_PdF(acac)⁻_into_these_in_ωB97M-V_eV": 4.91}, {"dissociative attachment": "e⁻ + PdF(acac) → Pd(acac) + F⁻", "eV": {"ωB97M-V": 0.09, "PBE0-D3(BJ)": 0.24, "r²SCAN-D4": 0.54, "B2GP-PLYP-D3(BJ)": 0.08}, "agreement": "They agree on its sign, and span 0.46 eV (511% of ωB97M-V's).", "of_which_eV": {"zero-point": -0.09, "spin–orbit": 0.01}, "dissociation_energy_of_PdF(acac)⁻_into_these_in_ωB97M-V_eV": 2.4}, {"ion pair": "e⁻ + PdF(acac) → Pd(acac)⁺ + F⁻ + e⁻", "eV": {"ωB97M-V": 7.75, "PBE0-D3(BJ)": 7.71, "r²SCAN-D4": 7.78, "B2GP-PLYP-D3(BJ)": 7.6}, "agreement": "They agree on its sign, and span 0.18 eV (2% of ωB97M-V's).", "of_which_eV": {"zero-point": -0.07, "spin–orbit": 0.0}}]}, {"parts": [{"species": "PdF", "name": "palladium monofluoride", "spins": {"PdF": "doublet"}, "notes": ["Its ions weren't calculated here."]}, {"species": "acac", "name": "the neutral radical of the acetylacetonato ligand", "spins": {"acac": "doublet", "acac⁺": "singlet", "acac⁻": "singlet"}, "in_ωB97M-V_eV": {"adiabatic ionisation energy, to acac⁺ (rearranged)": 8.28, "adiabatic electron affinity": 2.71}, "notes": ["acac⁺ has 1 new O–C contact at a bonding distance (1.54 Å).", "In the search's def2-SVP, the lowest form with the neutral's bonds is a triplet 1.3 eV higher, which may not be a minimum."]}], "thresholds": [{"bond dissociation energy at 0 K": "PdF(acac) → PdF + acac", "eV": {"ωB97M-V": 2.56, "PBE0-D3(BJ)": 2.78, "r²SCAN-D4": 3.2, "B2GP-PLYP-D3(BJ)": 2.86}, "agreement": "They agree on its sign, and span 0.64 eV (25% of ωB97M-V's).", "of_which_eV": {"zero-point": -0.14, "spin–orbit": -0.01}}, {"dissociative ionisation": "e⁻ + PdF(acac) → PdF + acac⁺ (rearranged) + 2 e⁻", "eV": {"ωB97M-V": 10.85, "PBE0-D3(BJ)": 11.15, "r²SCAN-D4": 11.62, "B2GP-PLYP-D3(BJ)": 11.17}, "agreement": "They agree on its sign, and span 0.77 eV (7% of ωB97M-V's).", "of_which_eV": {"zero-point": -0.12, "spin–orbit": -0.01}, "dissociation_energy_of_PdF(acac)⁺_into_these_in_ωB97M-V_eV": 2.15}, {"dissociative attachment": "e⁻ + PdF(acac) → PdF + acac⁻", "eV": {"ωB97M-V": -0.15, "PBE0-D3(BJ)": 0.09, "r²SCAN-D4": 0.5, "B2GP-PLYP-D3(BJ)": 0.05}, "agreement": "They disagree on its sign, and span 0.65 eV (433% of ωB97M-V's).", "of_which_eV": {"zero-point": -0.13, "spin–orbit": -0.01}, "dissociation_energy_of_PdF(acac)⁻_into_these_in_ωB97M-V_eV": 2.17}]}], "notes": ["Some or all of the channels that give an ion of PdF are missing here, and they may need much less than those given."]}, "structures": [{"species": "PdF(acac)", "spin": "singlet", "in_ωB97X-D3(BJ)": {"parts": [{"part": "Pd", "count": 1, "Hirshfeld_charge_e": 0.7}, {"part": "F", "count": 1, "distances_Å": {"Pd–F": 1.891}, "Hirshfeld_charge_e": -0.46}, {"part": "acac", "count": 1, "distances_Å": {"Pd–O": [1.964, 1.964]}, "Hirshfeld_charge_e": -0.24}], "angles_degrees": {"F–Pd–O": [93, 172], "O–Pd–O": [95]}, "zero_point_energy_eV": 3.159, "atoms_Å": "Pd 0.000 0.000 0.000; F -0.425 1.102 -1.477; C -3.730 -1.537 1.252; C -2.241 -1.295 1.222; O -1.875 -0.506 0.289; C -1.414 -1.921 2.170; C -0.020 -1.784 2.259; C 0.742 -2.519 3.332; O 0.703 -1.069 1.490; H -4.022 -2.230 2.050; H -4.243 -0.573 1.392; H -4.046 -1.937 0.277; H -1.899 -2.569 2.899; H 1.290 -1.790 3.946; H 0.084 -3.118 3.973; H 1.488 -3.175 2.856"}}, {"species": "PdF(acac)⁺", "spin": "doublet", "⟨S²⟩_in_ωB97M-V": 0.76, "spins_relaxed": ["doublet", "quartet"], "electronic_energies_of_other_low_spins_over_this_one_eV": {"quartet": {"ωB97M-V": 0.48, "PBE0-D3(BJ)": 0.47, "r²SCAN-D4": 0.57, "B2GP-PLYP-D3(BJ)": 0.52}}, "starts_relaxed": {"by the learned potential": 44, "by DFT": 4}, "in_ωB97X-D3(BJ)": {"parts": [{"part": "Pd", "count": 1, "Hirshfeld_charge_e": 0.82, "Hirshfeld_spin": 0.03}, {"part": "F", "count": 1, "distances_Å": {"Pd–F": 1.835}, "Hirshfeld_charge_e": -0.35, "Hirshfeld_spin": 0.0}, {"part": "acac", "count": 1, "distances_Å": {"Pd–O": [2.007, 2.021]}, "Hirshfeld_charge_e": 0.53, "Hirshfeld_spin": 0.97}], "angles_degrees": {"F–Pd–O": [92, 176], "O–Pd–O": [92]}, "zero_point_energy_eV": 3.105, "atoms_Å": "Pd 0.000 0.000 0.000; F -0.521 1.178 -1.307; C -3.713 -2.008 0.929; C -2.271 -1.617 0.949; O -1.878 -0.722 0.181; C -1.381 -2.315 1.886; C 0.056 -2.092 2.073; C 0.770 -2.921 3.088; O 0.687 -1.243 1.418; H -4.151 -1.852 1.929; H -4.257 -1.415 0.184; H -3.801 -3.082 0.697; H -1.841 -3.085 2.513; H 1.830 -2.644 3.132; H 0.302 -2.783 4.077; H 0.671 -3.988 2.828"}}, {"species": "PdF(acac)⁻", "spin": "doublet", "⟨S²⟩_in_ωB97M-V": 0.75, "spins_relaxed": ["doublet", "quartet"], "starts_relaxed": {"by the learned potential": 24, "by DFT": 3}, "in_ωB97X-D3(BJ)": {"parts": [{"part": "Pd", "count": 1, "Hirshfeld_charge_e": 0.37, "Hirshfeld_spin": 0.87}, {"part": "F", "count": 1, "distances_Å": {"Pd–F": 2.034}, "Hirshfeld_charge_e": -0.63, "Hirshfeld_spin": 0.04}, {"part": "acac", "count": 1, "distances_Å": {"Pd–O": [2.117, 2.286]}, "Hirshfeld_charge_e": -0.74, "Hirshfeld_spin": 0.09}], "angles_degrees": {"F–Pd–O": [107, 167], "O–Pd–O": [86]}, "zero_point_energy_eV": 3.081, "atoms_Å": "Pd 0.000 0.000 0.000; F -0.090 1.236 -1.613; C -3.941 -1.721 1.539; C -2.450 -1.415 1.399; O -2.142 -0.648 0.464; C -1.571 -2.028 2.338; C -0.169 -1.886 2.399; C 0.572 -2.644 3.496; O 0.573 -1.199 1.647; H -4.169 -2.402 2.373; H -4.485 -0.774 1.683; H -4.301 -2.165 0.598; H -2.029 -2.675 3.090; H 1.128 -1.923 4.116; H -0.098 -3.234 4.139; H 1.312 -3.315 3.030"}}], "notes_on_the_results": {"doubts": ["In the reference determinant of B2GP-PLYP-D3(BJ), PdF(acac) at the anion's structure is a mixture of spins (⟨S²⟩ is 0.59, against 0.00 for a pure singlet), which makes B2GP-PLYP-D3(BJ) less sure."]}, "run_times": ["ωB97X-D3(BJ) relaxations of a neutral species, with its vibrations, and its single points in four functionals and with spin–orbit coupling, and its ions at that structure, its Hartree–Fock orbitals and its dipole in small fields, in PySCF, 3 runs (14 to 16 atoms): 653 to 1,768 s each on 8 vCPUs (AMD EPYC).", "search over the ions' shapes, conformers and spins, with the learned potential OrbMol-v2, 3 runs (14 to 16 atoms): 64 to 151 s each on 4 vCPUs (AMD EPYC).", "ωB97X-D3(BJ) relaxations of a cation, with its vibrations, and its single points in four functionals and with spin–orbit coupling, in PySCF, 3 runs (14 to 16 atoms): 431 to 2,360 s each on 8 vCPUs (AMD EPYC, Intel Xeon).", "ωB97X-D3(BJ) relaxations of an anion, with its vibrations, and its single points in four functionals and with spin–orbit coupling, in PySCF, 3 runs (14 to 16 atoms): 517 to 2,344 s each on 8 vCPUs (AMD EPYC, Intel Xeon).", "ωB97X-D3(BJ) relaxations of a neutral species, with its vibrations, and its single points in four functionals and with spin–orbit coupling, and its ions at that structure, its Hartree–Fock orbitals and its dipole in small fields, in PySCF (1 atoms): 14 s on 4 vCPUs (AMD EPYC).", "ωB97X-D3(BJ) relaxations of a cation, with its vibrations, and its single points in four functionals and with spin–orbit coupling, in PySCF (1 atoms): 10 s on 4 vCPUs (AMD EPYC).", "ωB97X-D3(BJ) relaxations of an anion, with its vibrations, and its single points in four functionals and with spin–orbit coupling, in PySCF (1 atoms): 13 s on 4 vCPUs (AMD EPYC).", "ωB97X-D3(BJ) relaxations of a neutral species, with its vibrations, and its single points in four functionals and with spin–orbit coupling, in PySCF (2 atoms): 66 s on 4 vCPUs (AMD EPYC).", "a repeat of two charges' ωB97M-V single points, for the orbital between them, in PySCF (16 atoms): 397 s on 8 vCPUs (AMD EPYC)."]}